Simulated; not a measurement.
{"formula": "Na2CeSb2S6", "space_group": "C2/m", "property": "point defect", "of": {"defect": "S vacancy", "site": ["S", "4i", 0.2452, 0, 0.2719]}, "method": {"name": "r²SCAN+rVV10 supercell at one k-point, searched from several starting structures in PBEsol, corrected for its size, and set against HSE06's band edges", "program": "VASP 6.6.1, with our DFT code for the band edges and the permittivity, and pydefect 0.10.1 for the correction", "known_error": "Seven anion vacancies' levels were 0.6 eV from measured ones on average; formation energies were 0.5 eV off for Schottky and Frenkel pairs, nearly all in halides, and a like calculation of neutral oxygen vacancies was 0.8 eV off."}, "notes": ["Charges from +2 to 0 were calculated, in a supercell of 55 atoms whose images lie 11.4 Å apart. There, at one mean-value k-point, away from Γ, VASP relaxed seven defect structures with PBEsol, and then, with r²SCAN+rVV10, the best at each charge that the defect held. A relaxation stops, often at its first step in the second functional, once it is predicted to gain under 4 meV more in the first or 8 meV in the second, and that gain is counted. One that runs out of steps may have up to 50 meV left. The size correction (after Kumagai and Oba) uses a static permittivity of 8 to 81 by axis. Of two sites it is on the one that is lowest at a charge of +2, by 0.14 eV in PBEsol. Its other charges were started only there, and on another site its levels may differ.", "The remaining notes are on the crystal's structure and ground state.", "r²SCAN leaves the 4f electron of trivalent Ce at the Fermi level, which can make an insulator a metal. A partly filled 4f shell has several states in r²SCAN, and a calculation can end in one that is up to 0.1 eV per atom above the lowest.", "Without spin–orbit coupling, a narrow gap in r²SCAN+rVV10 of a compound of Sb, Te, Hg or Tl can be too wide as well as too narrow."], "caution": "Some of these results are doubtful; see the notes after them.", "values": {"stable_charges": null, "transition_levels": null, "formation_energy_with_fermi_level_at_valence_band_top_eV": null, "formation_energy_with_fermi_level_in_mid_gap_eV": null}, "structure": {"cell": {"a": 6.912, "b": 11.99, "c": 6.978, "beta": 109.97}, "sites": [["Na", "4g", 0, 0.1684, 0], ["Ce", "2c", 0, 0, 0.5], ["Sb", "4h", 0, 0.3308, 0.5], ["S", "4i", 0.2452, 0, 0.2719], ["S", "8j", 0.2408, 0.17, 0.7259]], "relaxed_in": "r²SCAN+rVV10", "starting_structure": "a calculated one from the Alexandria database"}, "ground_state": {"method": "r²SCAN+rVV10", "program": "our DFT code", "energy_above_hull_meV_per_atom": 65, "magnetic_order": "none"}, "notes_on_the_results": {"notes": ["The band edges are HSE06's, by our DFT code, 1.5 eV apart. Aligned by the mean electrostatic potential, HSE06's valence-band top lies 0.17 eV below r²SCAN+rVV10's, and its conduction-band bottom 0.67 eV above r²SCAN+rVV10's, whose gap is 0.63 eV with the supercell's settings. These values leave out spin–orbit coupling, which narrows the ground state's gap by 0.10 eV. Unless it is said below, a deep level stays put while those edges move, so its depth changes by that edge's shift.", "The defect's levels aren't settled, since at a charge of +1 and 0 a run didn't finish or didn't settle.", "The study goes on without counting those runs of the defect, so none of the numbers below is settled. That leaves no calculated state at a charge of 0, though one there may be stable. It may lie far lower, so any formation energy below may be far too high, and any charge beyond those that were calculated is a guess. As the Fermi level rises through the gap, the defect's charge goes from +2 to +1, then 0. (+2/+1) lies 0.83 eV above the valence-band top and 0.65 eV below the conduction-band bottom: its electron traps itself on a single Ce (one with 5 S neighbours). That comes from the closed shell's own orbital, counted from the band edge, which avoids the self-interaction that spreads such a carrier. This level moves with that edge, so HSE06's shift is no part of its depth. (+1/0) isn't settled: at a charge of 0, a state that holds its electron may be missing. It isn't known whether the defect can turn negative.", "At a charge of +2, its nearest Ce (at first 2.69 Å away) moves about 0.1 Å outwards, its 2 nearest Sb (at first 2.80 Å away) move by under 0.05 Å on average, and its 2 nearest Na (at first 2.89 Å away) move about 0.2 Å outwards. At a charge of +1 the defect has the trapped electron. 98% of its orbital is on one Ce. The Ce's 5 bonds to S, of 2.59 to 2.74 Å, lengthen by between 0.03 and 0.07 Å.", "Formation energy, not settled: 2.01 eV with the Fermi level in mid-gap (0.54 eV at the valence-band top and 2.76 eV or less at the conduction-band bottom), under the conditions of growth that favour the defect most, with a chemical potential, counted from the element at 0 K, of −0.06 eV for S, in equilibrium with solid CeS₂ from the Materials Project and solid Ce₃S₅ (structure by analogy). Under the conditions that favour it least, it costs 0.01 eV more. These energies put the crystal 65 meV per atom above its competing phases of other formulas, so it is taken as level with them, which narrows the chemical potentials' range or fixes them.", "At a charge of +1 the defect can capture a hole from the valence-band top, which frees 0.83 eV. Its luminescence isn't settled, since its levels aren't, so these numbers are only for information. The atoms then move, by 2.2 amu^½ Å in mass-weighted distance, and give 0.24 eV to phonons, so the emission peaks at 0.59 eV. Of that relaxation, 0.13 eV is the correction for the cell's size, mostly for the ions' polarisation beyond it. The motion and its forces are only those within the cell. By the forces that set off that motion, the phonons' mean energy is 31 meV, and so the Huang–Rhys factor is 7.7. That makes the band 0.20 eV wide at half its height in the cold, and 0.28 eV at 300 K. The two states' parabolas cross 0.36 eV up, which is the classical barrier to capture without light. Any error in HSE06's gap passes into these energies.", "At a charge of +1 and 0 at least one starting structure didn't settle, or rearranged the whole cell, and is left out. Much of the conduction-band bottom lies on Ce, whose 4f levels r²SCAN+rVV10 misplaces, so the defect's levels are less sure than usual.", "The remaining notes are on the crystal's structure and ground state.", "Its Ce comes out tetravalent, with no moment, which is doubtful in a compound without N, O, F or Cl: in our tests Ce was trivalent in all 30 such compounds that had a gap and a measured structure, though most of their formulas ask for that. So the real crystal, if it exists, may have moments on Ce, and then a narrower gap or none, whatever the method's usual error."]}, "run_times": {"this_property": ["Our DFT code, r²SCAN single point, 2 runs (11 atoms): 11 s (36 k-points) and 69 s (160 k-points) on 4 vCPUs (Intel Xeon).", "Our DFT code, r²SCAN single point with band energies (11 atoms, 100 k-points, bands at 150 k-points): 18 s on 16 vCPUs (Intel Xeon).", "Our DFT code, r²SCAN single point with band energies, 2 runs (11 atoms): 17 s (80 k-points, bands at 4 k-points) and 19 s (100 k-points, bands at 20 k-points) on 4 vCPUs (Intel Xeon).", "Our DFT code, HSE06 single point (11 atoms, 4×4×4 k-mesh): 2.4 min on 16 vCPUs (Intel Xeon).", "Our DFT code, r²SCAN DFPT Γ-point phonons, permittivity and Born charges with their ground state (11 atoms, 160 k-points, 640-point k-mesh for the field's response in a reduced basis, 1,920-point k-mesh for the sum of the electric susceptibility): 36 min on 16 vCPUs (Intel Xeon).", "pydefect, finite-size charge corrections, 7 runs: 2 to 11 s each on 4 vCPUs, summing to 26 s.", "Its runs, timed or not, include those on the perfect crystal, and any on an element, but not those behind its hull of competing phases."]}}